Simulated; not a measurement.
{"formula": "Nb2PdGa3", "space_group": "P6_3/mmc", "property": "optical response and colour of a metal", "method": {"name": "r²SCAN", "program": "dft", "known_error": "In our tests on 21 metals, its reflectance near 633 nm missed the measured one by 4 percentage points in the median, but by 19 to 28 in copper, TiN and AuAl₂, and in an earlier test by 38 in VN."}, "notes": ["The spectrum is that of independent particles, without local fields or spin–orbit coupling. The free electrons' damping isn't calculated, but taken as 0.1 eV. The transitions between bands are smeared by 0.1 eV, and their lifetimes, which would smooth peaks and dips, are left out.", "A reflectance is a flat surface's at normal incidence, and the colour is that of its mirror reflection in daylight. They and ε are means over polarisations. The film is free-standing and has that mean ε, and the sunlight is AM1.5G. The sphere is far smaller than the wavelength, and a value for a range is a mean over photon energy.", "The lowest plasmon is taken as the first energy at which ε₁ rises through zero with an ε₂ under 2, or under 5 if that zero is sharp. The strongest peak of energy loss can lie far higher. Over 8 eV ε₁ often grazes zero, so the plasmon can be many eV wide, and another zero could have counted. Its energy hasn't been tested against measurement."], "values": {"unscreened_plasma_energy_of_free_electrons_eV": 2.98, "least_unscreened_plasma_energy_over_polarisations_eV": 2.47, "polarisation_of_plasmon_and_onset": "along c", "lowest_plasmon_eV": 18.29, "interband_onset_eV": null, "reflectance_percent": {"450 nm": 51, "550 nm": 53, "633 nm": 53, "650 nm": 52}, "permittivity_at_633_nm": {"ε1": 6.3, "ε2": 23}, "interband_ε2": {"0.5 eV": 51, "0.75 eV": 51, "1 eV": 39, "1.25 eV": 38, "1.5 eV": 26, "2 eV": 23, "3 eV": 14, "5 eV": 16}, "colour_CIELAB": {"L*": 78, "a*": -1, "b*": 2, "C*": 3}, "sunlight_absorbed_by_an_opaque_piece_percent": 44, "daylight_through_a_10_nm_film_percent": 20, "width_of_hyperbolic_range_eV": 0.0, "absorption_of_a_small_sphere_in_water_um2_per_um3": {"400 to 700 nm": 13, "700 to 1350 nm": 4.5}, "mean_interband_ε2_from_800_to_2500_nm": 41}, "structure": {"cell": {"a": 5.171, "c": 7.988}, "sites": [["Nb", "4f", "1/3", "2/3", 0.0726], ["Pd", "2a", 0, 0, 0], ["Ga", "6h", 0.8274, 0.6548, 0.25]], "relaxed_in": "r²SCAN", "starting_structure": "a calculated one from the Alexandria database"}, "ground_state": {"method": "r²SCAN", "program": "dft", "energy_above_hull_meV_per_atom": 0, "magnetic_order": "none"}, "notes_on_the_results": {"notes": ["The free electrons' plasma energy is 2.98 eV (2.5 across c and 3.8 along c). The plasmon is given for light polarised along c, where the crystal conducts best. That polarisation's ε₁ first rises through zero at 0.46 eV, but with an ε₂ of 93 that is too damped to count as a plasmon. The lowest zero that is sharp, or has little loss, is the plasmon at 18.29 eV.", "Up to 8 eV, the mean ε₂ of the transitions between bands has local peaks of 57 at 0.6 eV and 16 at 5.0 eV. For light polarised along c, the ε₂ of the transitions between bands is already over 1 at 0.3 eV, the lowest energy that is looked at, so no onset is given. A clear window, in which it stays under 1 just above the plasmon, is looked for only where the plasmon lies under 5 eV.", "The absorption of a small sphere of it in water has no strong, clear peak between 0.5 and 5 eV, but rises to 31 μm² per μm³ by 5 eV. The sphere's plasmon needs ε₁ near −3.5 and a small ε₂.", "From 2.54 eV to 3.04 eV, ε₁ is negative for one polarisation and positive for another, and that is the widest of several such stretches. But to count as hyperbolic it has to be larger in size than ε₂ in both, and no such range is 0.05 eV wide. Within that stretch it comes nearest at 2.76 eV, where ε is −2.3 + 15i across c and 2.4 + 16i along c."]}, "run_times": {"this_property": ["r²SCAN single point with independent-particle optics (12 atoms, 486 k-points, 171 bands, k·p interpolation between the k-points): 2.5 min on 4 vCPUs (AMD EPYC)."]}}